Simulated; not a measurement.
{"formula": "Ba2Pd4GaSn3", "space_group": "P-4m2", "property": "relaxed structure and formation energy", "method": {"name": "r²SCAN", "program": "dft", "known_error": "On alloys and other crystals with few anions or none in our tests, it missed measured formation enthalpies by 0.05 eV per atom and volumes by 1.5% on average. Its competing phases and elements may have used any of our builds. Put on one zero, their energies agreed within 0.13 meV per atom in nine of ten, but about one magnetic run in fifty ended in another state."}, "notes": ["A learned potential took the relaxation's first steps, and DFT finished it. No distortion of lower symmetry was looked for, except any that an order of spins or orbitals brings, so the crystal may be unstable against one.", "The values with spin–orbit coupling rest on a further run, with no atom moved. All the others leave it out.", "The hull is built from a list of measured and predicted phases of these elements, in the same method. Most of those were relaxed by a learned potential and then loosely by DFT, which in a few left the potential's cell as it was.", "In our tests the cohesive energies of 22 transition metals missed by 0.4 eV per atom on average, and a compound carries its elements' errors in proportion.", "The states at the Fermi level are averaged over about 0.1 eV.", "A label such as Pd1 counts that element's sites, in the structure's order.", "Our list of phases has no other structure of this formula, so none was compared.", "r²SCAN puts grey tin, the reference for Sn, about 0.1 eV per atom too far below white tin, the metal (against the real difference in Mehl et al., arXiv:2010.07168). So a metal's formation energy can be about 0.1 eV too high for each Sn atom, as our fit to measured intermetallics also finds, with a wide scatter. That changes its energy above the hull only where elemental Sn is a competing phase."], "values": {"formation_energy_eV_per_atom": -0.722, "energy_above_hull_meV_per_atom": 36, "cohesive_energy_eV_per_atom": 4.03, "band_gap_eV": 0.0, "states_at_fermi_level_per_eV_per_atom": 0.64, "unenhanced_sommerfeld_coefficient_mJ_per_K2_per_mol_of_atoms": 1.52, "density_g_per_cm3": 7.85, "volume_Å3_per_atom": 23.82, "magnetic_order": "none", "formation_energy_with_spin_orbit_eV_per_atom": -0.719, "band_gap_with_spin_orbit_eV": 0.0, "states_at_fermi_level_with_spin_orbit_per_eV_per_atom": 0.64, "dimensions_of_bonding": 3, "is_polar": false, "nearest_neighbours_Å": {"Pd–Ga": 2.69, "Pd–Sn": 2.69, "Ba–Ga": 3.56}, "neighbours": {"Ba": "2 Ga at 3.56 Å, 6 Sn (2 at 3.56 and 4 at 3.62 Å) and 8 Pd (4 at 3.58 and 4 at 3.60 Å) [1 more Sn at 3.99 Å]", "Pd1 and Pd2": "4 Sn at 2.69 Å, 4 Pd at 3.33 Å and 4 Ba at 3.58 Å", "Pd3": "2 Ga at 2.69 Å, 3 Sn (2 at 2.69 and 1 at 2.77 Å) and 4 Ba at 3.60 Å", "Ga": "4 Pd at 2.69 Å, 4 Sn at 3.33 Å and 4 Ba at 3.56 Å", "Sn1": "4 Pd at 2.69 Å, 4 Ga at 3.33 Å and 4 Ba at 3.56 Å", "Sn2": "5 Pd (4 at 2.69 and 1 at 2.77 Å) and 4 Ba at 3.62 Å [1 more Ba at 3.99 Å]"}, "lowest_mixture_of_other_formulas": [{"formula": "BaPd2Sn2", "space_group": "P2_1/m", "share_of_atoms": 0.5, "formation_energy_eV_per_atom": -0.752, "structure_is_from": "OQMD"}, {"formula": "BaPd3Ga2", "space_group": "Imma", "share_of_atoms": 0.3, "formation_energy_eV_per_atom": -0.776, "structure_is_from": "our own calculations"}, {"formula": "BaPdSn2", "space_group": "Cmcm", "share_of_atoms": 0.2, "formation_energy_eV_per_atom": -0.748, "structure_is_by_analogy": true}], "energy_above_that_mixture_meV_per_atom": 36}, "structure": {"cell": {"a": 4.714, "c": 10.718}, "sites": [["Ba", "2g", 0, 0.5, 0.2516], ["Pd", "1a", 0, 0, 0], ["Pd", "1b", 0.5, 0.5, 0], ["Pd", "2g", 0, 0.5, 0.6211], ["Ga", "1c", 0.5, 0.5, 0.5], ["Sn", "1d", 0, 0, 0.5], ["Sn", "2g", 0, 0.5, 0.8791]], "relaxed_in": "r²SCAN", "before_relaxation": {"source": "a calculated one from the Alexandria database", "space_group": "P-4m2", "cell": {"a": 4.792, "c": 10.607}, "sites": [["Ba", "2g", 0, 0.5, 0.2504], ["Pd", "1a", 0, 0, 0], ["Pd", "1b", 0.5, 0.5, 0], ["Pd", "2g", 0, 0.5, 0.621], ["Ga", "1c", 0.5, 0.5, 0.5], ["Sn", "1d", 0, 0, 0.5], ["Sn", "2g", 0, 0.5, 0.8802]]}}, "notes_on_the_results": {"notes": ["The formation energy is relative to bcc Ba, fcc Pd (ferromagnetic in r²SCAN, unlike the real metal; the moments lower that metal by about 10 meV per Pd atom), α-Ga and grey Sn.", "No lower state came from starting with parallel spins."]}, "run_times": {"relaxation_and_ground_state": ["The learned potential PET-MAD, first guess at the structure, which DFT may not use (10 atoms): 9 s on 4 vCPUs (Intel Xeon).", "r²SCAN single point, 5 runs (10 atoms): from 12 s (128 k-points, light settings) to 35 s (384 k-points) on 4 vCPUs (AMD EPYC), summing to 2.2 min.", "r²SCAN relaxation (10 atoms, 192 k-points, 5 steps): 15 s on 16 vCPUs (AMD EPYC).", "r²SCAN single point with band energies (10 atoms, 196 k-points, bands at 111 k-points): 17 s on 16 vCPUs (AMD EPYC).", "r²SCAN single point with density of states (10 atoms, 72 k-points, 576-point k-mesh for the density of states): 30 s on 4 vCPUs (AMD EPYC).", "r²SCAN+SOC single point with density of states (10 atoms, 72 k-points, 576-point k-mesh for the density of states): 35 s on 16 vCPUs (AMD EPYC).", "Together these used 29 vCPU-minutes."]}}